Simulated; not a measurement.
{"formula": "HfAgB", "space_group": "P-3m1", "property": "orbital make-up of the electronic states", "method": {"name": "r²SCAN, with Löwdin's projections of the states", "program": "our DFT code", "known_error": "In our tests on 61 crystals, our DFT code and VASP agreed within 0.05 eV on a centre and 1 point on a share nine times in ten, but another choice of orbitals often changes a share by 10 to 60% of itself, and typically moves a centre by 0.1 eV, or by 0.3 for an early metal's d and 0.7 for a metal's p."}, "notes": ["Our DFT code projects the states on free atoms' orbitals, made orthogonal by Löwdin's method, and our own script averages over energy, so counts and shares are approximate.", "A shell's centre is the mean energy of the middle 80% of its filled states, over all its element's atoms, and its marks are the means around their 10% and 90% points. Its count includes its share of the bonds, so a formally empty shell has one too.", "Energies are from the Fermi level, and states are counted down to −12 eV, or −17 for Hf 5d and B 2p. A shell may have gaps between its marks, so its centre is a mean and needn't be a level. Weight in a distant band can pull a mark far out, and the centre too.", "Densities of states are of both spins, and are converged to about 5%, except beside narrow peaks and in dips. Those at the Fermi level are averaged over about 0.1 eV, so beside a steep edge they take in its tail.", "The rest of the states lies in shells that aren't named, such as most elements' outer s, or in no orbital, as between the atoms. Most metals' empty p shells aren't projected on, so their neighbours' counts and shares take in part of that weight.", "These states are calculated without spin–orbit coupling, which would split Hf 5d."], "values": {"filled_shells": {"Hf 5d": {"electrons_per_atom": 3.0, "centre_eV": -2.73, "lower_mark_eV": -7.5, "upper_mark_eV": -0.4}, "Ag 4d": {"electrons_per_atom": 9.8, "centre_eV": -4.88, "lower_mark_eV": -5.9, "upper_mark_eV": -3.9}, "B 2p": {"electrons_per_atom": 2.5, "centre_eV": -4.99, "lower_mark_eV": -9.6, "upper_mark_eV": -2.1}}, "states_at_the_fermi_level_per_eV_per_atom": 0.35, "mean_states_per_eV_per_atom_in_ranges_from_the_fermi_level": {"−1.5 to 0 eV": 0.39, "−0.3 to 0 eV": 0.35, "0 to 0.3 eV": 0.35, "0 to 1.5 eV": 0.33}, "shares_at_the_fermi_level_percent": {"Hf 5d": 59, "B 2p": 7, "Ag 4d": 4, "the rest": 30}, "states_at_the_fermi_level_per_eV_per_atom_of_its_element": {"Hf 5d": 0.63, "Ag 4d": 0.039, "B 2p": 0.069}}, "structure": {"cell": {"a": 3.134, "c": 10.378}, "sites": [["Hf", "2c", 0, 0, 0.1634], ["Ag", "2d", "1/3", "2/3", 0.3907], ["B", "2d", "1/3", "2/3", 0.9989]], "relaxed_in": "r²SCAN", "starting_structure": "a calculated one from the Alexandria database"}, "ground_state": {"method": "r²SCAN", "program": "our DFT code", "energy_above_hull_meV_per_atom": 85, "magnetic_order": "none"}, "notes_on_the_results": {"notes": ["Within 1.5 eV of the Fermi level the density of states, per eV and atom and averaged over about 0.1 eV, is highest (0.52) at +0.55 eV. It stays above half of that from −2.03 to +0.72 eV, which reaches beyond those 1.5 eV. Within 1.5 eV of the Fermi level it is lowest (0.12) at +0.90 eV."]}, "run_times": {"this_property": ["Our DFT code, r²SCAN single point with density of states (6 atoms, 676 k-points, 4,032-point k-mesh for the density of states): 16 s on 16 vCPUs (Intel Xeon)."]}}